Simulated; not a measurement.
{"formula": "Ba2AuSb", "space_group": "Fm-3m", "property": "Seebeck coefficient against doping and temperature", "of": {"carriers": "holes"}, "method": {"name": "Boltzmann equation at a constant relaxation time, on HSE06's bands with spin–orbit coupling, as our own script fitted them to its levels and r²SCAN's", "program": "The DFT code and BoltzTraP2 26.3.1", "known_error": "In our tests on 16 doped crystals with gaps under 1 eV in r²SCAN, it missed 66 measured coefficients by 20 μV/K in the median, and nine in ten by under 70."}, "notes": ["BoltzTraP2 interpolated the bands from 293 k-points that symmetry leaves distinct, and misses further points near the edges by about 1 meV.", "Each mass is that of one parabolic band with as many holes and the same conductivity or Seebeck coefficient. Those are of the holes alone, and count the undoped crystal's own among them.", "While one sign of carrier conducts, the coefficient depends on how the relaxation time changes with energy, and not on its length. The second set of values has scattering in proportion to the density of states, which in doped crystals missed measurements by more, nearly always falling short, and sometimes had the wrong sign.", "Doping only moves the Fermi level in the static crystal's bands, which is crude at 10²¹ per cm³. Phonon drag and polarons are left out, and whether the crystal can be so doped or so heated isn't calculated.", "The remaining notes are on the crystal's structure and ground state.", "Without spin–orbit coupling, a narrow gap in r²SCAN+rVV10 of a compound of Sb, Te, Hg or Tl can be too wide as well as too narrow."], "caution": "Some of these results are doubtful; see the notes after them.", "values": {"net_doping_per_cm3": [1e+18, 1e+19, 1e+20, 1e+21], "seebeck_coefficient_microvolt_per_K": {"300 K": [520, 323, 142, 59], "600 K": [623, 426, 237, 100], "900 K": [357, 483, 296, 127]}, "seebeck_coefficient_with_scattering_by_density_of_states_microvolt_per_K": {"300 K": [478, 281, 98, 26], "600 K": [558, 361, 171, 63], "900 K": [188, 413, 231, 96]}, "conductivity_over_relaxation_time_1e18_per_ohm_m_s": {"300 K": [0.11, 1.1, 10, 79], "600 K": [0.097, 0.96, 9.3, 78], "900 K": [0.14, 0.87, 8.5, 75]}, "undoped_seebeck_coefficient_microvolt_per_K": {"600 K": -146, "900 K": -67}, "undoped_seebeck_coefficient_with_scattering_by_density_of_states_microvolt_per_K": {"600 K": -352, "900 K": -213}, "undoped_conductivity_over_relaxation_time_1e18_per_ohm_m_s": {"600 K": 0.0037, "900 K": 0.12}, "undoped_carriers_of_each_sign_per_cm3": {"600 K": 1.6e+16, "900 K": 5.9e+17}, "fermi_level_below_the_valence_band_top_eV": {"300 K": [-0.1, -0.04, 0.04, 0.22], "600 K": [-0.25, -0.13, 0.0, 0.21], "900 K": [-0.41, -0.25, -0.06, 0.19]}, "conductivity_mass_in_electron_masses": {"300 K": [0.25, 0.25, 0.27, 0.36], "600 K": [0.29, 0.29, 0.3, 0.36], "900 K": [0.32, 0.33, 0.33, 0.38]}, "seebeck_mass_in_electron_masses": {"300 K": [1.2, 1.2, 1.2, 2.0], "600 K": [1.4, 1.4, 1.4, 1.8], "900 K": [1.5, 1.5, 1.5, 1.6]}, "highest_power_factor_over_relaxation_time_1e10_W_per_m_K2_s": {"300 K": 27, "600 K": 78, "900 K": 120}, "doping_at_that_power_factor_per_cm3": {"300 K": 1e+21, "600 K": 8e+20, "900 K": 7e+20}, "seebeck_coefficient_at_that_power_factor_microvolt_per_K": {"300 K": 59, "600 K": 109, "900 K": 148}, "with_a_coefficient_of_at_least_100_microvolt_per_K": {"highest_power_factor_over_relaxation_time_1e10_W_per_m_K2_s": {"300 K": 21}, "doping_at_that_power_factor_per_cm3": {"300 K": 1e+20}, "seebeck_coefficient_at_that_power_factor_microvolt_per_K": {"300 K": 142}}, "gap_of_these_bands_eV": 0.9}, "structure": {"cell": {"a": 8.199}, "sites": [["Ba", "8c", 0.25, 0.25, 0.25], ["Au", "4a", 0, 0, 0], ["Sb", "4b", 0.5, 0.5, 0.5]], "relaxed_in": "r²SCAN+rVV10", "starting_structure": "a calculated one from the Open Quantum Materials Database"}, "ground_state": {"method": "r²SCAN+rVV10", "program": "dft", "energy_above_hull_meV_per_atom": 13, "magnetic_order": "none"}, "notes_on_the_results": {"notes": ["The bands are r²SCAN's, corrected by a fit to HSE06's own levels at 47 k-points. Near the edges the fit misses a point that is left out of it by about 2 meV, on average.", "The bands have a gap of 0.90 eV, against a gap of 0.83 eV in r²SCAN with spin–orbit coupling.", "Within 0.3 eV of their top, the valence bands have maxima at L (4 valleys). Valleys with a barrier of under 15 meV between them count as one.", "The undoped crystal's own electrons and holes change the coefficient by 10 μV/K or more up to 10¹⁸ per cm³ at 900 K, and the second set's often at heavier doping and lower temperature too. Those values hang on the gap, and on giving electrons and holes the same relaxation time.", "The undoped values hang on the gap, and the coefficient above all on the assumption that electrons and holes have the same relaxation time. At 600 K they hold only for a perfect crystal, since a real one's defects can outnumber so few carriers. At 300 K the gap is too wide for the sums to give them.", "The highest power factor is sought among the dopings of 10¹⁷ to 10²¹ per cm³ that give the coefficient the carriers' own sign, and leave the Fermi level within 0.5 eV of the gap. At 300 K it is still rising at one of those limits. At 300 K its coefficient is under 100 μV/K in size, so the carriers' own conduction of heat would leave a poor thermoelectric."]}, "run_times": {"this_property": ["r²SCAN single point, 2 runs (4 atoms): 6 s (4×4×4 k-mesh) and 7 s (7×7×7 k-mesh) on 4 vCPUs (AMD EPYC).", "r²SCAN single point with band energies, 5 runs (4 atoms, 4×4×4 k-mesh): from 7 s (bands at 11 k-points) to 10 s (bands at 39 k-points) on 4 vCPUs (AMD EPYC), summing to 44 s.", "r²SCAN+SOC single point with band energies, 4 runs (4 atoms, 4×4×4 k-mesh): from 12 s (bands at 3 k-points) to 18 s (bands at 20 k-points) on 4 vCPUs (Intel Xeon), summing to 56 s.", "r²SCAN+SOC single point with band energies, 3 runs (4 atoms, 4×4×4 k-mesh): from 6 s (bands at 90 k-points) to 7 s (bands at 128 k-points) on 16 vCPUs, summing to 20 s.", "Gaussian-process model of a hybrid's correction to the bands, 3 runs: 1 to 2 s each on 4 vCPUs (Intel Xeon), summing to 4 s.", "HSE06+SOC single point with band energies, 2 runs (4 atoms, 4×4×4 k-mesh, light settings): 46 s (bands at 17 k-points) and 68 s (bands at 22 k-points) on 16 vCPUs (Intel Xeon).", "BoltzTraP2, band interpolation and Boltzmann transport (4 atoms, 5 bands, 293 irreducible k-points): 10 s on 4 vCPUs (Intel Xeon).", "BoltzTraP2, band interpolation and search for valleys (4 atoms, 5 bands, 293 irreducible k-points): 11 s on 4 vCPUs (Intel Xeon).", "Together these used 45 vCPU-minutes."]}}